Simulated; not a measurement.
{"formula": "Fr2YbBr4", "space_group": "I4/mmm", "property": "band gap", "method": {"name": "HSE06, without phonons or spin–orbit coupling, but for the values that name the coupling", "program": "dft", "known_error": "In our tests on two compounds of divalent ytterbium, HSE06's gap without spin–orbit coupling was 0.3 and 0.85 eV narrower than the measured one."}, "notes": ["The change that spin–orbit coupling makes to the gap is from HSE06 made self-consistent with it.", "HSE06 puts ytterbium's filled 4f levels too high, so a gap that starts from them is too narrow, and far too narrow with the coupling.", "The remaining notes are on the crystal's structure and ground state.", "Nearly all the compounds of Fr from which the hull is built are copies of like elements' compounds, so a missing competing phase is likelier than usual.", "r²SCAN binds trivalent Yb too weakly, by about 0.6 eV for each Yb atom beyond its usual error, and divalent YbCl₂ by 0.4, in our tests against measurement.", "r²SCAN puts ytterbium's filled 4f states too high, so the real gap may be much wider than r²SCAN's."], "structure": {"cell": {"a": 5.631, "c": 18.203}, "sites": [["Fr", "4e", 0, 0, 0.3576], ["Yb", "2a", 0, 0, 0], ["Br", "4c", 0, 0.5, 0], ["Br", "4e", 0, 0, 0.158]], "relaxed_in": "r²SCAN+rVV10", "starting_structure": "a guess, made by putting other elements into another crystal's structure, with its cell estimated from like compounds, by learned potentials and a fit to DFT's volumes"}, "values": {"band_gap_eV": 2.57, "gap_type": "direct", "valence_top_at": "Γ", "conduction_bottom_at": "Γ", "least_direct_gap_eV": 2.57, "band_gap_with_spin_orbit_eV": 1.94, "least_direct_gap_with_spin_orbit_eV": 1.94}, "ground_state": {"method": "r²SCAN+rVV10", "program": "dft", "energy_above_hull_meV_per_atom": 9, "band_gap_eV": 0.41, "band_gap_with_spin_orbit_eV": 0.0, "magnetic_order": "none"}, "notes_on_the_results": {"notes": ["The remaining notes are on the crystal's structure and ground state.", "Spin–orbit coupling takes the ground state's density of states at the Fermi level from 0.00 to 1.08 per eV per atom."]}, "run_times": {"this_property": ["HSE06 single point with band energies, 2 runs (7 atoms): 1.7 min (32 k-points, bands at 2 k-points) and 3.7 min (75 k-points, bands at 4 k-points) on 16 vCPUs.", "HSE06+SOC single point (7 atoms, 32 k-points): 2.1 min on 32 vCPUs (AMD EPYC).", "Together these used 2.6 vCPU-hours."]}}